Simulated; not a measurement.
{"series": "β-Hydride elimination from NMe2 in MO(NMe2)3, in the gas", "what_changes": "the central atom, M", "about": "These values are gathered from the members' own records, and the series may have further members that aren't given here. A pair of members is compared in the methods that have both. The methods disagree on it if two put it in opposite orders, each by more than any stated margin, and it's otherwise too close to tell if one is within that margin. Signs are counted likewise. A percentage is null where the mean size is within the margin. Agreement between methods doesn't show that they're right.", "quantities": [{"quantity": "the reaction's enthalpy at 298 K, in kJ/mol", "methods_and_checks": ["Single points, in Gaussian bases, on PBE0-D3(BJ) structures, with shared vibrational and spin–orbit terms. CCSD(T) is in a triple-zeta basis, with MP2's correction to quadruple zeta. A member may never have been made. The check that follows covers only the members that are marked as within it. On 16 measured enthalpies of reductive elimination (of H2, CH4, SiH4 or a halogen, mostly from groups 13 and 14), ωB97M-V is off by a mean of 11 kJ/mol (3.7%), and passes the marks that were set beforehand."], "members": [{"member": "VO(NMe2)3", "ωB97M-V": 163.6, "PBE0-D3(BJ)": 184.2, "r²SCAN-D4": 186.2, "ωB97M(2)": 174.2, "CCSD(T)": 171.7}, {"member": "NbO(NMe2)3", "ωB97M-V": 179.6, "PBE0-D3(BJ)": 194.9, "r²SCAN-D4": 190.7, "ωB97M(2)": 183.3, "CCSD(T)": 179.3}, {"member": "TaO(NMe2)3", "ωB97M-V": 183.0, "PBE0-D3(BJ)": 196.0, "r²SCAN-D4": 191.6, "ωB97M(2)": 186.9, "CCSD(T)": 184.1}], "agreement": {"margin": 4.0, "all methods": {"on_each_member's_sign": {"agree": 3, "disagree": 0}, "on_each_pair's_order": {"agree": 2, "disagree": 0, "too_close_to_tell": 1}}, "PBE0-D3(BJ) against ωB97M-V": {"on_each_member's_sign": {"agree": 3, "disagree": 0}, "on_each_pair's_order": {"agree": 2, "disagree": 0, "too_close_to_tell": 1}, "mean_difference": 16.3, "mean_absolute_difference_as_percent_of_the_mean_size": 9.3, "mean_absolute_difference_in_changes_between_members_as_percent_of_their_mean_size": 39.2}, "r²SCAN-D4 against ωB97M-V": {"on_each_member's_sign": {"agree": 3, "disagree": 0}, "on_each_pair's_order": {"agree": 2, "disagree": 0, "too_close_to_tell": 1}, "mean_difference": 14.1, "mean_absolute_difference_as_percent_of_the_mean_size": 8.0, "mean_absolute_difference_in_changes_between_members_as_percent_of_their_mean_size": 72.2}, "ωB97M(2) against ωB97M-V": {"on_each_member's_sign": {"agree": 3, "disagree": 0}, "on_each_pair's_order": {"agree": 2, "disagree": 0, "too_close_to_tell": 1}, "mean_difference": 6.07, "mean_absolute_difference_as_percent_of_the_mean_size": 3.5, "mean_absolute_difference_in_changes_between_members_as_percent_of_their_mean_size": 35.6}, "CCSD(T) against ωB97M-V": {"on_each_member's_sign": {"agree": 3, "disagree": 0}, "on_each_pair's_order": {"agree": 2, "disagree": 0, "too_close_to_tell": 1}, "mean_difference": 2.97, "mean_absolute_difference_as_percent_of_the_mean_size": 1.8, "mean_absolute_difference_in_changes_between_members_as_percent_of_their_mean_size": 43.3}}}, {"quantity": "the saddle point's enthalpy over the separate reactants at 298 K, in kJ/mol", "methods_and_checks": ["Single points, in Gaussian bases, on PBE0-D3(BJ) structures, with shared vibrational and spin–orbit terms. CCSD(T) is in a triple-zeta basis, with MP2's correction to quadruple zeta. A member may never have been made. The check that follows covers only the members that are marked as within it. A check on 9 measured activation energies (of β-hydride elimination from alkyls of B, Al and Ga, and of the decay of SiH4, Si2H6 and GeH4) missed its marks, as only 5 gave a saddle in PBE0. With ωB97M-V added for such saddles, 9 of the same cases give one, and ωB97M-V is off by a mean of 10 kJ/mol (6.3%), and most on Si2H6, whose saddle lies under its products. Its changes between like molecules are 83% off, and too few are clear for a verdict."], "members": [{"member": "VO(NMe2)3", "ωB97M-V": 209.3, "PBE0-D3(BJ)": 216.7, "r²SCAN-D4": 207.7, "ωB97M(2)": 209.1, "CCSD(T)": 210.2}, {"member": "NbO(NMe2)3", "ωB97M-V": 190.7, "PBE0-D3(BJ)": 193.4, "r²SCAN-D4": 181.3, "ωB97M(2)": 191.4, "CCSD(T)": 189.3}, {"member": "TaO(NMe2)3", "ωB97M-V": 193.5, "PBE0-D3(BJ)": 201.5, "r²SCAN-D4": 190.7, "ωB97M(2)": 193.7, "CCSD(T)": 193.5}], "agreement": {"margin": 4.0, "all methods": {"on_each_member's_sign": {"agree": 3, "disagree": 0}, "on_each_pair's_order": {"agree": 2, "disagree": 0, "too_close_to_tell": 1}}, "PBE0-D3(BJ) against ωB97M-V": {"on_each_member's_sign": {"agree": 3, "disagree": 0}, "on_each_pair's_order": {"agree": 2, "disagree": 0, "too_close_to_tell": 1}, "mean_difference": 6.03, "mean_absolute_difference_as_percent_of_the_mean_size": 3.0, "mean_absolute_difference_in_changes_between_members_as_percent_of_their_mean_size": 28.5}, "r²SCAN-D4 against ωB97M-V": {"on_each_member's_sign": {"agree": 3, "disagree": 0}, "on_each_pair's_order": {"agree": 2, "disagree": 0, "too_close_to_tell": 1}, "mean_difference": -4.6, "mean_absolute_difference_as_percent_of_the_mean_size": 2.3, "mean_absolute_difference_in_changes_between_members_as_percent_of_their_mean_size": 41.9}, "ωB97M(2) against ωB97M-V": {"on_each_member's_sign": {"agree": 3, "disagree": 0}, "on_each_pair's_order": {"agree": 2, "disagree": 0, "too_close_to_tell": 1}, "mean_difference": 0.233, "mean_absolute_difference_as_percent_of_the_mean_size": 0.2, "mean_absolute_difference_in_changes_between_members_as_percent_of_their_mean_size": 4.8}, "CCSD(T) against ωB97M-V": {"on_each_member's_sign": {"agree": 3, "disagree": 0}, "on_each_pair's_order": {"agree": 2, "disagree": 0, "too_close_to_tell": 1}, "mean_difference": -0.167, "mean_absolute_difference_as_percent_of_the_mean_size": 0.4, "mean_absolute_difference_in_changes_between_members_as_percent_of_their_mean_size": 12.4}}}]}